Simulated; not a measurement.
{"formula": "K(H2SO4)(HSO4)", "space_group": "P2_1/c", "property": "surface energy and band edges", "of": {"face": "(0 0 1)", "termination": "H, with O (out of KO2) at 0.31 Å, half a plane of S2O2 at 1.91 Å, 2 O at 2.17 Å, H at 2.32 Å, O at 2.58 Å, H at 2.74 Å, O at 3.11 Å, O at 3.26 Å, S at 3.37 Å, KO (out of KO2) at 3.54 Å and H at 3.99 Å beneath it as cut"}, "method": {"name": "r²SCAN on a slab, with HSE06 for the band edges that are marked so", "program": "dft", "known_error": "In our tests on ten faces, ionisation energies were on average 0.4 eV off in HSE06 and 0.8 in r²SCAN, and up to 1.1 and 1.7 too low (MgO), and seven faces' affinities 0.3 and 0.4 eV off on average, and up to 0.9 and 1.2; the surface energy is untested."}, "notes": ["The cut isn't flat, but goes round some atoms.", "The cut breaks 11.4 K–O (2.80 to 3.22 Å) bonds per nm², besides 2.3 H···O (1.68 Å) hydrogen bonds, for the two new faces together.", "The slab is bare and stoichiometric. A learned potential (PET-OMat) chose its cut and starting positions, from which r²SCAN relaxed it, with its middle held. A reconstruction may have been missed.", "The remaining notes are on the crystal's structure and ground state.", "The gap in r²SCAN is typically 20 to 30% too narrow, by our tests."], "caution": "Some of these results are doubtful; see the notes after them.", "values": {"surface_energy_J_per_m2": 0.15, "ionisation_energy_eV": 7.37, "electron_affinity_eV": 0.83, "ionisation_energy_hse06_eV": 8.25, "electron_affinity_hse06_eV": 0.52, "gap_at_face_eV": 6.54, "tensile_surface_stress_averaged_over_directions_N_per_m": 0.1, "outer_atoms_move_out_from_slab_middle_A": {"H": 0.11}}, "structure": {"cell": {"a": 7.663, "b": 11.45, "c": 8.61, "beta": 112.01}, "sites": [["K", "4e", 0.1435, 0.2485, 0.0546], ["H", "4e", 0.2306, 0.5817, 0.4936], ["H", "4e", 0.2528, 0.62, 0.8496], ["H", "4e", 0.3537, 0.5703, 0.2026], ["S", "4e", 0.065, 0.4995, 0.2627], ["S", "4e", 0.4295, 0.7092, 0.0711], ["O", "4e", 0.0375, 0.6109, 0.755], ["O", "4e", 0.0506, 0.1032, 0.2741], ["O", "4e", 0.1923, 0.5006, 0.4552], ["O", "4e", 0.1914, 0.0074, 0.6698], ["O", "4e", 0.2608, 0.7237, 0.5466], ["O", "4e", 0.3992, 0.2281, 0.8961], ["O", "4e", 0.3932, 0.6318, 0.9154], ["O", "4e", 0.4674, 0.6245, 0.2186]], "relaxed_in": "r²SCAN", "starting_structure": "a calculated one from the Materials Project", "slab": {"atoms": 168, "thickness_A": 23.9, "surface_cell": {"a": 7.66, "b": 11.45, "gamma": 90.0}}}, "ground_state": {"method": "r²SCAN", "program": "dft", "energy_above_hull_meV_per_atom": 0, "magnetic_order": "none"}, "notes_on_the_results": {"notes": ["The gap is wider than any in our tests, so the band edges may be off by more than in those."]}, "run_times": {"this_property": ["The learned potential PET-OMat, first guess at the structure, which DFT may not use (56 atoms): 12 s on 4 vCPUs (AMD EPYC).", "The learned potential PET-OMat, screening and relaxations of candidate slabs, 4 runs: from 4.0 min (at most 128 atoms, 1 face) to 20 min (at most 128 atoms, 7 faces) on 16 vCPUs, summing to 45 min.", "r²SCAN relaxation in a fixed cell, 10 runs (6 k-points, cell with vacuum): from 31 s (56 atoms, 7 steps) to 3.9 min (168 atoms, 10 steps) on 16 vCPUs, summing to 18 min.", "r²SCAN single point, 17 runs: from 17 s (112 atoms, 2 k-points, cell with vacuum) to 1.7 min (168 atoms, 6 k-points, cell with vacuum) on 16 vCPUs, summing to 11 min.", "r²SCAN single point (56 atoms, 4 k-points, cell with vacuum): 39 s on 4 vCPUs (Intel Xeon).", "r²SCAN single point with band energies, 6 runs: from 13 s (56 atoms, 12 k-points, bands at 1 k-point) to 4.8 min (168 atoms, 6 k-points, bands at 17 k-points, cell with vacuum) on 16 vCPUs, summing to 16 min.", "r²SCAN single point with band energies (56 atoms, 8 k-points, bands at 1 k-point): 34 s on 4 vCPUs (Intel Xeon).", "HSE06 single point (56 atoms, 8 k-points): 15 s on 32 vCPUs (AMD EPYC).", "HSE06 single point, 5 runs (cell with vacuum): from 60 s (56 atoms, 4 k-points) to 2.7 min (112 atoms, 2 k-points) on 16 vCPUs, summing to 8.5 min.", "Together these used 27 vCPU-hours.", "These runs were for 5 cuts of its faces together."]}}